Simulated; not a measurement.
{"formula": "Ti(NO3)4", "space_group": "P2_1/c", "property": "band gap", "method": {"name": "HSE06, without phonons or spin–orbit coupling, but for the values that name the coupling", "program": "dft", "known_error": "In our tests on crystals of molecules or rare-gas atoms, HSE06's gap was 2 to 4.6 eV narrower than our G₀W₀'s and 3.8 narrower than one measured band gap, though 0.3 above one edge of absorption."}, "notes": ["HSE06's band edges were sought on its k-mesh, at points where the ground state's bands lie at or near their edges, and where its own levels pointed to a narrower gap. So a place that symmetry doesn't fix is usually taken from those bands, and is only rough.", "Coordinates of k are in the reciprocal axes of the conventional cell."], "values": {"band_gap_eV": 4.69, "gap_type": "indirect", "valence_top_at": "near k = (0.14, 0.13, 0.28)", "conduction_bottom_at": "near k = (0.38, 0, −0.44)", "least_direct_gap_eV": 4.72, "least_direct_gap_at": "Γ", "band_gap_with_spin_orbit_eV": 4.69}, "structure": {"cell": {"a": 7.606, "b": 13.231, "c": 10.017, "beta": 124.67}, "sites": [["Ti", "4e", 0.1763, 0.1717, 0.4583], ["N", "4e", 0.0087, 0.5496, 0.2742], ["N", "4e", 0.142, 0.7448, 0.0623], ["N", "4e", 0.4017, 0.1734, 0.0308], ["N", "4e", 0.4908, 0.0648, 0.6583], ["O", "4e", 0.012, 0.6821, 0.9523], ["O", "4e", 0.0156, 0.0372, 0.3637], ["O", "4e", 0.0926, 0.7375, 0.6648], ["O", "4e", 0.0764, 0.1332, 0.2238], ["O", "4e", 0.0968, 0.0083, 0.8836], ["O", "4e", 0.2891, 0.7171, 0.5705], ["O", "4e", 0.3022, 0.2155, 0.8909], ["O", "4e", 0.334, 0.0835, 0.6684], ["O", "4e", 0.3534, 0.2154, 0.1232], ["O", "4e", 0.3566, 0.5163, 0.7465], ["O", "4e", 0.4637, 0.1061, 0.5299], ["O", "4e", 0.4749, 0.6057, 0.4268]], "relaxed_in": "r²SCAN+rVV10", "starting_structure": "a measured one from the Crystallography Open Database"}, "ground_state": {"method": "r²SCAN+rVV10", "program": "dft", "energy_above_hull_meV_per_atom": 0, "band_gap_eV": 3.32, "magnetic_order": "none"}, "notes_on_the_results": {"notes": ["Spin–orbit coupling doesn't change the gap in r²SCAN on this structure, and so is taken not to change HSE06's.", "The remaining notes are on the crystal's structure and ground state.", "Its volume ends 8% smaller than in the measured structure from which it began. The calculation leaves out thermal and zero-point expansion."]}, "run_times": {"this_property": ["HSE06 single point with band energies (68 atoms, 8 k-points, bands at 3 k-points): 4.8 min on 32 vCPUs (AMD EPYC).", "r²SCAN single point, 2 runs (68 atoms): 19 s (12 k-points) and 44 s (48 k-points) on 16 vCPUs (Intel Xeon).", "r²SCAN single point with band energies, 2 runs (68 atoms, 12 k-points): 35 s (bands at 32 k-points) and 53 s (bands at 50 k-points) on 16 vCPUs (AMD EPYC).", "r²SCAN+SOC single point with band energies (68 atoms, 12 k-points, with a search for the band edges): 2.1 h on 16 vCPUs (AMD EPYC).", "Together these used 37 vCPU-hours.", "Of these, the runs added for a study of the band edges with spin–orbit coupling used 35 vCPU-hours."]}}